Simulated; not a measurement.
{"formula": "Bi4Ti3O12", "space_group": "Aea2", "property": "orbital make-up of the electronic states", "method": {"name": "r²SCAN, with Löwdin's projections of the states", "program": "our DFT code", "known_error": "In our tests on 61 crystals, our DFT code and VASP agreed within 0.05 eV on a centre and 1 point on a share nine times in ten, but another choice of orbitals often changes a share by 10 to 60% of itself, and typically moves a centre by 0.1 eV, or by 0.3 for an early metal's d and 0.7 for a metal's p."}, "notes": ["Our DFT code projects the states on free atoms' orbitals, made orthogonal by Löwdin's method, and our own script averages over energy, so counts and shares are approximate.", "A shell's centre is the mean energy of the middle 80% of its filled states, over all its element's atoms, and its marks are the means around their 10% and 90% points. Its count includes its share of the bonds, so a formally empty shell has one too.", "What a shell has below the lowest energy that is counted, as in the 2s bands of N, O and F, is left out, so its count can be short.", "Energies are from the valence-band top, and states are counted down to −12 eV, or −17 for Bi 6s. A shell may have gaps between its marks, so its centre is a mean and needn't be a level. Weight in a distant band can pull a mark far out, and the centre too.", "The shares of the highest filled and the lowest empty state are means over any states that are degenerate with them. Those within 0.3 eV can differ, since a flatter band nearby can outweigh that state.", "The rest of the states lies in shells that aren't named, such as most elements' outer s, or in no orbital, as between the atoms. Most metals' empty p shells aren't projected on, so their neighbours' counts and shares take in part of that weight.", "These states are calculated without spin–orbit coupling, which would split Bi 6p.", "The remaining notes are on the crystal's structure and ground state.", "With spin–orbit coupling a gap in r²SCAN is usually too narrow, so it needn't be nearer the real one than the gap without."], "caution": "The crystal's structure or ground state is in some doubt; see the notes after the results.", "structure": {"cell": {"a": 5.425, "b": 33.003, "c": 5.478}, "sites": [["Bi", "8b", 0.0006, 0.0662, 0], ["Bi", "8b", 0.023, 0.2114, 0.0219], ["Ti", "4a", 0, 0, 0.4551], ["Ti", "8b", 0.002, 0.3723, 0.9498], ["O", "8b", 0.0578, 0.1801, 0.4408], ["O", "8b", 0.0701, 0.4416, 0.9042], ["O", "8b", 0.2059, 0.3766, 0.6389], ["O", "8b", 0.2272, 0.11, 0.7009], ["O", "8b", 0.2387, 0.2501, 0.7443], ["O", "8b", 0.2454, 0.0092, 0.1687]], "relaxed_in": "r²SCAN", "starting_structure": "a calculated one from the Materials Project"}, "values": {"filled_shells": {"Bi 6s": {"electrons_per_atom": 1.8, "centre_eV": -8.05, "lower_mark_eV": -9.8, "upper_mark_eV": -0.9}, "Bi 6p": {"electrons_per_atom": 1.3, "centre_eV": -3.64, "lower_mark_eV": -5.0, "upper_mark_eV": -1.4}, "Ti 3d": {"electrons_per_atom": 2.0, "centre_eV": -3.19, "lower_mark_eV": -4.8, "upper_mark_eV": -1.4}, "O 2p": {"electrons_per_atom": 4.9, "centre_eV": -2.5, "lower_mark_eV": -4.8, "upper_mark_eV": -0.8}}, "shares_within_0.3_eV_of_the_valence_band_top_percent": {"O 2p": 82, "Bi 6s": 11, "Ti 3d": 2, "Bi 6p": 2, "the rest": 2}, "shares_within_0.3_eV_of_the_conduction_band_bottom_percent": {"Ti 3d": 88, "O 2p": 7, "Bi 6p": 3, "the rest": 2}, "shares_of_the_highest_filled_state_percent": {"O 2p": 88, "Bi 6s": 7, "Bi 6p": 2, "Ti 3d": 1, "the rest": 2}, "shares_of_the_lowest_empty_state_percent": {"Ti 3d": 90, "O 2p": 5, "Bi 6p": 4, "the rest": 2}}, "ground_state": {"method": "r²SCAN", "program": "our DFT code", "energy_above_hull_meV_per_atom": 0, "magnetic_order": "none"}, "notes_on_the_results": {"notes": ["The remaining notes are on the crystal's structure and ground state.", "The ground state's band edges weren't searched for again with spin–orbit coupling, so its gap with that may be too wide.", "Without spin–orbit coupling, a wide gap in r²SCAN of an oxide of Bi is typically within about 10% of the measured edge of absorption."]}, "run_times": {"this_property": ["Our DFT code, r²SCAN single point with density of states (38 atoms, 5×5×5 k-mesh, 10×10×10 k-mesh for the density of states): 6.5 min on 16 vCPUs (AMD EPYC)."]}}